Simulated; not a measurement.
{"formula": "KCuThS3", "space_group": "Cmcm", "property": "lattice thermal conductivity", "of": {"temperature_K": 300}, "method": {"name": "harmonic phonons by finite displacements in r²SCAN", "program": "Our DFT code for the forces and phonopy 4.13 for the interpolation, with our own scripts for the force constants and sums", "known_error": "In our tests of r²SCAN, 11 of 136 crystals with a measured structure had an imaginary mode, and in 7 crystals whose lowest mode was at 20i to 73i cm⁻¹, VASP's lay within 9 cm⁻¹ of it."}, "notes": ["Wavevectors q are in the reciprocal axes of the conventional cell. After ≡ comes the shortest equivalent one.", "The vibrations are calculated without spin–orbit coupling, which can shift them with such heavy atoms.", "The remaining notes are on the crystal's structure and ground state.", "r²SCAN puts Cu's and Ag's filled d levels too high, so such a compound's gap is typically 0.6 to 1.1 eV too narrow, and can close."], "values": {"conductivity_W_per_m_K": null}, "structure": {"cell": {"a": 4.085, "b": 13.931, "c": 10.594}, "sites": [["K", "4c", 0, 0.256, 0.25], ["Cu", "4c", 0, 0.5314, 0.25], ["Th", "4a", 0, 0, 0], ["S", "4c", 0, 0.936, 0.25], ["S", "8f", 0, 0.3747, 0.5701]], "relaxed_in": "r²SCAN", "starting_structure": "a measured one from the Crystallography Open Database"}, "ground_state": {"method": "r²SCAN", "program": "our DFT code", "energy_above_hull_meV_per_atom": 0, "magnetic_order": "none"}, "notes_on_the_results": {"notes": ["No conductivity was calculated, since the Boltzmann equation needs every phonon to be real.", "There are imaginary modes at 1 of the 6 wavevectors that were calculated. The lowest calculated mode is 10i cm⁻¹ at the zone-boundary point q = (1, 0, 0) ≡ (0, 1, 0). It has 49% of its kinetic energy on Th, 22% on S, 19% on K and 11% on Cu, and moves the atoms mostly along c. K moves furthest. So the crystal would probably distort at 0 K, unless zero-point motion prevents it. Heat can make such a structure stable, which harmonic phonons can't show."]}, "run_times": {"this_property": ["Our DFT code, r²SCAN single point (12 atoms, 96 k-points): 16 s on 4 vCPUs (AMD EPYC).", "Our DFT code, r²SCAN single point, 54 runs: from 10 s (12 atoms, 96 k-points) to 36 s (24 atoms, 48 k-points) on 16 vCPUs (AMD EPYC), summing to 20 min.", "Our DFT code, r²SCAN DFPT permittivity and Born charges with their ground state (12 atoms, 81 k-points, further k-points of its own for the field's response): 33 s on 16 vCPUs (AMD EPYC).", "phonopy, phonon spectrum and thermal properties from given force constants (12 atoms): 4 s on 4 vCPUs (AMD EPYC).", "phonopy, phonon density of states from given force constants (12 atoms): 3 s on 4 vCPUs (AMD EPYC).", "Together these used 5.5 vCPU-hours."]}}